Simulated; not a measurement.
{"formula": "Rb2LaBiTe4", "space_group": "P2/m", "property": "electric field gradients and quadrupole couplings", "method": {"name": "r²SCAN+rVV10", "program": "dft", "known_error": "In our tests on 74 crystals, 83 quadrupole couplings of various elements lay typically 10% from the measured ones, and within 25% four times in five, though small ones can be far off."}, "notes": ["The gradients are for atoms at rest. Vzz is the tensor's principal value of largest size. A coupling is the size of eQVzz/h, for the isotope's tabulated quadrupole moment Q (Stone, IAEA, INDC(NDS)-0833, 2021, and for Bi arXiv:2503.19488). A site's number counts its element's sites in the structure's order. The gradients are calculated with harder PAW data than usual, which can change the gradients at elements other than Bi by about a tenth.", "Spin–orbit coupling is left out, which can move the gradients at and beside Bi and Te. In our tests it moved some heavy elements' by next to nothing, and Bi's in Bi₂Se₃ by over half.", "The remaining notes are on the crystal's structure and ground state.", "Without spin–orbit coupling, the gap in r²SCAN+rVV10 of a compound of Pb, Bi or Po can be far wider than the real one, as it is in PbTe and Bi₂Te₃.", "With spin–orbit coupling a gap in r²SCAN+rVV10 is usually too narrow, so it needn't be nearer the real one than the gap without."], "structure": {"cell": {"a": 8.052, "b": 4.64, "c": 8.858, "beta": 107.61}, "sites": [["Rb", "1a", 0, 0, 0], ["Rb", "1e", 0.5, 0.5, 0], ["La", "1f", 0, 0.5, 0.5], ["Bi", "1g", 0.5, 0, 0.5], ["Te", "2m", 0.242, 0, 0.7092], ["Te", "2n", 0.2703, 0.5, 0.2935]], "relaxed_in": "r²SCAN+rVV10", "starting_structure": "a calculated one from the Alexandria database"}, "values": {"sites": {"Rb1": {"Vzz_1e21_V_per_m2": -2.53, "asymmetry": 0.12, "isotope": "87Rb", "quadrupole_coupling_size_MHz": 8.16, "highest_NQR_line_MHz": 4.09}, "Rb2": {"Vzz_1e21_V_per_m2": -3.18, "asymmetry": 0.14, "isotope": "87Rb", "quadrupole_coupling_size_MHz": 10.3, "highest_NQR_line_MHz": 5.16}, "La": {"Vzz_1e21_V_per_m2": 2.7, "asymmetry": 0.36, "isotope": "139La", "quadrupole_coupling_size_MHz": 13.4, "highest_NQR_line_MHz": 2.84}, "Bi": {"Vzz_1e21_V_per_m2": 6.32, "asymmetry": 0.72, "Vzz_axis": "along a", "isotope": "209Bi", "quadrupole_coupling_size_MHz": 64.5, "highest_NQR_line_MHz": 10.3}, "Te1": {"Vzz_1e21_V_per_m2": 24.6, "asymmetry": 0.05}, "Te2": {"Vzz_1e21_V_per_m2": -26.0, "asymmetry": 0.29}}}, "ground_state": {"method": "r²SCAN+rVV10", "program": "dft", "energy_above_hull_meV_per_atom": 11, "magnetic_order": "none"}, "notes_on_the_results": {"notes": ["By Löwdin's projections, Bi's p orbital along the axis of Vzz holds 0.80 electrons, and the two across it 0.83 each on average. These counts move charge from anions to cations, so they compare only between sites with like neighbours, and to about 0.03 electron. In our tests an imbalance of under 0.2 electron followed the gradient poorly."]}, "run_times": {"this_property": ["r²SCAN+rVV10 single point with electric field gradients (8 atoms, 140 k-points, 800 eV cutoff): 1.7 min on 4 vCPUs (Intel Xeon).", "r²SCAN+rVV10 single point (8 atoms, 140 k-points): 42 s on 4 vCPUs (Intel Xeon).", "Together these used 9.6 vCPU-minutes."]}}